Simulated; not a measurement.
{"formula": "Sc2MnRh5B2", "space_group": "P4/mbm", "property": "surface energy and work function", "of": {"face": "(1 0 0)", "terminations": ["Sc, with Rh at 0.40 Å beneath it as cut", "B, with Rh at 0.51 Å beneath it as cut"]}, "method": {"name": "r²SCAN on a slab", "program": "dft", "known_error": "In our r²SCAN tests on four faces of Fe and Ni, work functions were 0.25 to 1.0 eV too low, and Fe's mean surface energy matched measurement; other magnets' are untested."}, "notes": ["The slab was started in the crystal's magnetic order, and no other was tried at the face.", "The surface stress is rough: in our test on one face of a metal, it went from 0.8 to 1.9 N/m with the mesh and the thickness.", "The moments are sizes, for each element's outermost atoms, however deep those lie. Each is within a sphere whose radius is about 0.4 of its atom's shortest bond, so a change in that bond at the face changes the value by that alone.", "The cut breaks 21.1 Sc–Rh (2.77 to 2.93 Å), 14.1 Rh–Rh (2.70 to 3.03 Å), 10.6 Sc–B (2.63 to 2.84 Å), 7.0 Mn–Rh (2.63 Å) and 7.0 Rh–B (2.17 Å) bonds per nm², for the two new faces together.", "The slab's two sides differ, so its energy and stress are their means, and any pair of numbers is in the order of the terminations.", "The slab is bare and stoichiometric. A learned potential (PET-OMat) chose its cut and starting positions, from which r²SCAN relaxed it, with its middle held. A reconstruction may have been missed, and no other thickness was tried.", "The remaining notes are on the crystal's structure and ground state.", "r²SCAN can give a metal moments that are too large, or that the real one lacks, and can choose the wrong order."], "caution": "The crystal's structure or ground state is in some doubt; see the notes after the results.", "structure": {"cell": {"a": 9.33, "c": 3.046}, "sites": [["Sc", "4g", 0.1757, 0.6757, 0], ["Mn", "2a", 0, 0, 0], ["Rh", "2c", 0, 0.5, 0.5], ["Rh", "8j", 0.0707, 0.2189, 0.5], ["B", "4g", 0.3752, 0.8752, 0]], "relaxed_in": "r²SCAN", "starting_structure": "a measured one from the Crystallography Open Database", "slab": {"atoms": 40, "thickness_A": 18.7, "surface_cell": {"a": 3.05, "b": 9.33, "gamma": 90.0}}}, "values": {"mean_surface_energy_J_per_m2": 2.31, "work_function_eV": [4.19, 4.77], "mean_tensile_surface_stress_averaged_over_directions_N_per_m": 1.1, "outer_atoms_move_out_from_slab_middle_A": [{"Sc": -0.3}, {"B": -0.43}], "moment_within_spheres_of_topmost_atoms_μB": [{"Mn": 3.81}, {"Mn": 4.11}], "their_moment_within_spheres_in_the_crystal_μB": [{"Mn": 3.89}, {"Mn": 3.89}]}, "ground_state": {"method": "r²SCAN", "program": "dft", "energy_above_hull_meV_per_atom": 0, "magnetic_order": "ferromagnetic", "kind_of_order_is_decided_in_this_method": false}, "notes_on_the_results": {"notes": ["Another cut of this face gives 2.27 J/m², as the mean of its two sides.", "The remaining notes are on the crystal's structure and ground state.", "The magnetic order is undecided, since the lowest states are too close to rank with confidence."]}, "run_times": {"this_property": ["The learned potential PET-OMat, first guess at the structure, which DFT may not use (20 atoms): 10 s on 4 vCPUs (AMD EPYC).", "The learned potential PET-OMat, screening and relaxations of candidate slabs, 5 runs: from 31 s (at most 96 atoms, 1 face) to 1.7 min (at most 96 atoms, 7 faces) on 16 vCPUs, summing to 5.0 min.", "r²SCAN relaxation in a fixed cell, 6 runs (spin-polarised, cell with vacuum): from 98 s (40 atoms, 36 k-points, 4 steps) to 8.9 min (60 atoms, 24 k-points, 5 steps) on 16 vCPUs (AMD EPYC), summing to 26 min.", "r²SCAN single point, 9 runs (spin-polarised): from 45 s (20 atoms, 900 k-points) to 7.4 min (60 atoms, 54 k-points, cell with vacuum) on 16 vCPUs (AMD EPYC), summing to 29 min.", "Together these used 16 vCPU-hours.", "These runs were for 6 cuts of its faces together."]}}